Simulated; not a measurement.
{"formula": "Ca3InP", "space_group": "C2/m", "property": "band gap", "method": {"name": "HSE06, without phonons or spin–orbit coupling, but for the values that name the coupling", "program": "dft", "known_error": "In our tests HSE06 closed several narrow gaps, of up to 0.3 eV, and an optical one of 0.75 eV. A zero can also be false where the real crystal has a lower symmetry."}, "structure": {"cell": {"a": 12.682, "b": 5.657, "c": 8.959, "beta": 109.54}, "sites": [["Ca", "4i", 0.0942, 0, 0.2185], ["Ca", "4i", 0.1728, 0, 0.6434], ["Ca", "4i", 0.3665, 0, 0.1029], ["In", "4i", 0.4027, 0, 0.5549], ["P", "4i", 0.1357, 0, 0.9322]], "relaxed_in": "r²SCAN+rVV10", "starting_structure": "a calculated one from the Alexandria database"}, "values": {"band_gap_eV": 0.0, "band_gap_with_spin_orbit_eV": 0.0}, "ground_state": {"method": "r²SCAN+rVV10", "program": "dft", "energy_above_hull_meV_per_atom": 91, "band_gap_eV": 0.0, "magnetic_order": "none"}, "notes_on_the_results": {"notes": ["When HSE06 is made self-consistent with spin–orbit coupling, there is still no gap."]}, "run_times": {"this_property": ["HSE06 single point with band energies (10 atoms, 75 k-points, bands at 9 k-points): 26 s on 16 vCPUs (AMD EPYC).", "r²SCAN+SOC single point with band energies (10 atoms, 98 k-points, with a search for the band edges over many further k-points): 22 s on 16 vCPUs (AMD EPYC).", "HSE06+SOC single point with band energies (10 atoms, 75 k-points, bands at 4 k-points): 2.2 min on 32 vCPUs (AMD EPYC).", "r²SCAN single point (10 atoms, 30 k-points): 7 s on 4 vCPUs (AMD EPYC).", "r²SCAN single point (10 atoms, 324 k-points): 13 s on 16 vCPUs (AMD EPYC).", "r²SCAN single point with band energies (10 atoms, 180 k-points, bands at 234 k-points): 14 s on 16 vCPUs (AMD EPYC).", "Together these used 92 vCPU-minutes."]}}